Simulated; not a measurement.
{"formula": "Mg3Zr2Ti2", "space_group": "Cmmm", "property": "relaxed structure and formation energy", "method": {"name": "r²SCAN", "program": "dft", "known_error": "On alloys and other crystals with few anions or none in our tests, it missed measured formation enthalpies by 0.05 eV per atom and volumes by 1.5% on average. Its competing phases and elements may have used any of our builds. Put on one zero, their energies agreed within 0.13 meV per atom in nine of ten, but about one magnetic run in fifty ended in another state."}, "notes": ["A learned potential took the relaxation's first steps, and DFT finished it. No distortion of lower symmetry was looked for, except any that an order of spins or orbitals brings, so the crystal may be unstable against one.", "The hull is built from a list of measured and predicted phases of these elements, in the same method. Most of those were relaxed by a learned potential and then loosely by DFT, which in a few left the potential's cell as it was.", "In our tests the cohesive energies of 22 transition metals missed by 0.4 eV per atom on average, and a compound carries its elements' errors in proportion.", "The states at the Fermi level are averaged over about 0.1 eV.", "A label such as Mg1 counts that element's sites, in the structure's order.", "The formation energy is relative to hcp Mg, ω-Zr (lower in r²SCAN than its usual form) and ω-Ti (lower in r²SCAN than its usual form).", "Our list of phases has no other structure of this formula, so none was compared."], "structure": {"cell": {"a": 3.007, "b": 33.489, "c": 2.978}, "sites": [["Mg", "2a", 0, 0, 0], ["Mg", "4j", 0, 0.4277, 0.5], ["Zr", "4i", 0, 0.1487, 0], ["Ti", "4j", 0, 0.289, 0.5]], "relaxed_in": "r²SCAN", "before_relaxation": {"source": "a calculated one from the Alexandria database", "space_group": "Cmmm", "cell": {"a": 3.018, "b": 33.367, "c": 2.983}, "sites": [["Mg", "2a", 0, 0, 0], ["Mg", "4j", 0, 0.4274, 0.5], ["Zr", "4i", 0, 0.1488, 0], ["Ti", "4j", 0, 0.2884, 0.5]]}}, "values": {"formation_energy_eV_per_atom": 0.095, "energy_above_hull_meV_per_atom": 108, "cohesive_energy_eV_per_atom": 3.6, "band_gap_eV": 0.0, "states_at_fermi_level_per_eV_per_atom": 0.51, "unenhanced_sommerfeld_coefficient_mJ_per_K2_per_mol_of_atoms": 1.21, "density_g_per_cm3": 3.89, "volume_Å3_per_atom": 21.42, "magnetic_order": "none", "dimensions_of_bonding": 3, "is_polar": false, "nearest_neighbours_Å": {"Zr–Ti": 2.97, "Mg–Mg": 2.98}, "neighbours": {"Mg1": "12 Mg (2 at 2.98, 2 at 3.01 and 8 at 3.21 Å) [cuboctahedron]", "Mg2": "8 Mg (2 at 2.98, 2 at 3.01 and 4 at 3.21 Å) and 4 Zr at 3.32 Å [cuboctahedron]", "Zr": "4 Ti at 2.97 Å, 4 Zr (2 at 2.98 and 2 at 3.01 Å) and 4 Mg at 3.32 Å [cuboctahedron]", "Ti": "4 Zr at 2.97 Å and 6 Ti (2 at 2.98, 2 at 3.01 and 2 at 3.02 Å)"}, "lowest_mixture_of_other_formulas": [{"formula": "MgZr", "space_group": "P4/nmm", "share_of_atoms": 0.571, "formation_energy_eV_per_atom": -0.023, "structure_is_from": "OQMD"}, {"formula": "Ti", "share_of_atoms": 0.286}, {"formula": "Mg", "share_of_atoms": 0.143}], "energy_above_that_mixture_meV_per_atom": 108}, "notes_on_the_results": {"notes": ["No lower state came from starting with parallel or opposed spins. The first, coarse run had moments, which died in the relaxation."]}, "run_times": {"relaxation_and_ground_state": ["The learned potential PET-MAD, first guess at the structure, which DFT may not use (7 atoms): 17 s on 4 vCPUs (AMD EPYC).", "r²SCAN single point, 10 runs (7 atoms): from 16 s (72 k-points, spin-polarised) to 2.3 min (308 k-points, spin-polarised, light settings) on 4 vCPUs (Intel Xeon), summing to 6.1 min.", "r²SCAN single point, 4 runs (14 atoms, spin-polarised, light settings): from 21 s (182 k-points) to 93 s (162 k-points) on 16 vCPUs (Intel Xeon), summing to 3.1 min.", "r²SCAN relaxation, 2 runs (7 atoms, 264 k-points, spin-polarised): 52 s (9 steps) and 52 s (10 steps) on 16 vCPUs (Intel Xeon).", "r²SCAN single point with band energies (7 atoms, 308 k-points, bands at 296 k-points): 22 s on 16 vCPUs (Intel Xeon).", "Together these used 1.8 vCPU-hours."]}}